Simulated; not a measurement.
{"formula": "Sr2FeN2", "space_group": "P-1", "property": "relaxed structure and formation energy", "method": {"name": "r²SCAN", "program": "dft", "known_error": "On compounds other than oxides and halides in our tests, it missed measured formation enthalpies by 0.06 eV per atom and volumes by 1.6% on average. Its competing phases and elements may have used any of our builds. Put on one zero, their energies agreed within 0.13 meV per atom in nine of ten, but about one magnetic run in fifty ended in another state."}, "notes": ["A learned potential took the relaxation's first steps, and DFT finished it. No distortion of lower symmetry was looked for, except any that an order of spins or orbitals brings, so the crystal may be unstable against one.", "The hull is built from a list of measured and predicted phases of these elements, in the same method. Most of those were relaxed by a learned potential and then loosely by DFT, which in a few left the potential's cell as it was.", "In our tests the cohesive energies of 22 transition metals missed by 0.4 eV per atom on average, and a compound carries its elements' errors in proportion.", "A label such as Sr1 counts that element's sites, in the structure's order.", "r²SCAN can choose the wrong magnetic order, or give one to a crystal that really has none.", "r²SCAN puts the magnetic metals Cr, Fe and Co too low in energy beside many of their compounds, so this crystal's energy above the hull may be too high."], "caution": "Some of these results are doubtful; see the notes after them.", "structure": {"cell": {"a": 6.514, "b": 8.678, "c": 8.908, "alpha": 90.18, "beta": 109.41, "gamma": 102.32}, "sites": [["Sr", "2i", 0.114, 0.6941, 0.8312], ["Sr", "2i", 0.1356, 0.7006, 0.238], ["Sr", "2i", 0.2715, 0.4366, 0.5654], ["Sr", "2i", 0.3577, 0.1356, 0.8574], ["Sr", "2i", 0.3905, 0.1544, 0.3218], ["Fe", "1a", 0, 0, 0], ["Fe", "2i", 0.0882, 0.8939, 0.5233], ["Fe", "2i", 0.3916, 0.4679, 0.0897], ["N", "2i", 0.1851, 0.7156, 0.5485], ["N", "2i", 0.2107, 0.1085, 0.5446], ["N", "2i", 0.2599, 0.9293, 0.0681], ["N", "2i", 0.294, 0.4389, 0.865], ["N", "2i", 0.3011, 0.4445, 0.2692]], "relaxed_in": "r²SCAN", "before_relaxation": {"source": "a calculated one from the Materials Project", "space_group": "P-1", "cell": {"a": 6.552, "b": 8.667, "c": 8.89, "alpha": 90.13, "beta": 109.55, "gamma": 102.25}, "sites": [["Sr", "2i", 0.1175, 0.6979, 0.8322], ["Sr", "2i", 0.1306, 0.7021, 0.2326], ["Sr", "2i", 0.2693, 0.4346, 0.5649], ["Sr", "2i", 0.3562, 0.1355, 0.8569], ["Sr", "2i", 0.3907, 0.1508, 0.3199], ["Fe", "1a", 0, 0, 0], ["Fe", "2i", 0.0861, 0.8928, 0.5206], ["Fe", "2i", 0.3995, 0.4704, 0.0921], ["N", "2i", 0.179, 0.7137, 0.5445], ["N", "2i", 0.2063, 0.1064, 0.5408], ["N", "2i", 0.2618, 0.931, 0.0688], ["N", "2i", 0.2999, 0.4404, 0.8684], ["N", "2i", 0.3023, 0.4436, 0.2613]]}}, "values": {"formation_energy_eV_per_atom": -0.739, "energy_above_hull_meV_per_atom": 12, "cohesive_energy_eV_per_atom": 4.31, "band_gap_eV": 0.39, "gap_is_direct": false, "least_direct_gap_eV": 0.48, "density_g_per_cm3": 4.65, "volume_Å3_per_atom": 18.5, "magnetic_order": "ferrimagnetic", "kind_of_order_is_decided_in_this_method": false, "net_moment_μB_per_formula_unit": 0.4, "dimensions_of_bonding": 3, "is_polar": false, "nearest_neighbours_Å": {"Fe–N": 1.78, "Sr–N": 2.54}, "neighbours": {"Sr1, Sr2, Sr4 and Sr5": "4 N at 2.54 to 2.76 Å [SrN₄, with angles of 86 to 130°]", "Sr3": "6 N at 2.59 to 2.82 Å [SrN₆ octahedron, angles 68 to 107°]", "Fe1": "2 N at 1.84 Å (180° apart)", "Fe2": "3 N (1 at 1.78, 1 at 1.83 and 1 at 1.85 Å) and 1 Fe at 2.34 Å [distorted FeN₃ trigonal plane]", "Fe3": "3 N (1 at 1.88, 1 at 1.89 and 1 at 1.94 Å) and 1 Fe at 2.46 Å [FeN₃, flat, with angles of 100, 115 and 145°]", "N1, N3 and N5": "1 Fe at 1.78 to 1.88 Å and 5 Sr at 2.54 to 2.82 Å", "N2": "2 Fe at 1.83 and 1.85 Å (79° apart) and 3 Sr (1 at 2.61, 1 at 2.62 and 1 at 2.79 Å)", "N4": "2 Fe at 1.89 and 1.94 Å (80° apart) and 4 Sr at 2.62 to 2.76 Å"}, "shortest_distances_of_other_pairs_Å": {"Sr–Fe": 3.04, "Sr–Sr": 3.42}, "lowest_mixture_of_other_formulas": [{"formula": "Sr3FeN3", "space_group": "P6_3/m", "share_of_atoms": 0.933, "formation_energy_eV_per_atom": -0.805, "structure_is_from": "the Materials Project"}, {"formula": "Fe", "share_of_atoms": 0.067}], "energy_above_that_mixture_meV_per_atom": 12}, "notes_on_the_results": {"notes": ["Through its 4 to 6 N, each Sr shares edges with 2 to 9 Sr and 0 to 2 Fe, and corners with 3 to 10 Sr (Sr–N–Sr 84 to 176°) and 4 to 6 Fe. Through its 2 N, Fe1 shares corners with 10 Sr. Through its 3 N, Fe2 shares edges with 1 Sr and 1 Fe, and corners with 9 Sr. Through its 3 N, Fe3 shares edges with 1 Sr and 1 Fe, and corners with 11 Sr.", "The formation energy is relative to fcc Sr (ferromagnetic in r²SCAN, unlike the real metal; the moments lower that metal by about 8 meV per Sr atom), ferromagnetic bcc Fe and N₂ molecules.", "Another structure of this formula, one built by analogy with a form of Ca₂FeN₂, in space group C2/m, lies 2 meV per atom above the crystal, which counts as a tie, and has nearly the same volume.", "The relaxed crystal is itself among the listed phases, one from the Materials Project, and the Materials Project or the COD lists a sample in its space group.", "The magnetic order is undecided, since most of the net moment is that of Fe spins, alone or in chains or layers, on which the other spins' couplings largely cancel, and no order was obtained that differs only in that these alternate.", "In its magnetic order, a distortion shifts atoms by up to 0.06 Å, which is averaged out in the structure that is given. Before that averaging, half of Fe2 has 3 N (1 at 1.76, 1 at 1.79 and 1 at 1.81 Å) and half has 3 N (1 at 1.80, 1 at 1.87 and 1 at 1.88 Å).", "The band gap runs from the top of the valence bands at the zone-boundary point k = (0.5, −0.5, 0) in the minority spin to the bottom of the conduction bands at the zone-boundary point k = (0.5, 0, 0) in the other. The least direct gap within one spin lies at the zone-boundary point k = (0.5, 0, 0). Here k is in the reciprocal axes of the conventional cell.", "Without a U, the gap in r²SCAN of a compound with moments on an open d shell can be several times too narrow."]}, "run_times": {"relaxation_and_ground_state": ["The learned potential PET-OMat, first guess at the structure, which DFT may not use (25 atoms): 8 s on 4 vCPUs (Intel Xeon).", "r²SCAN single point, 28 runs (25 atoms): from 62 s (96 k-points, light settings) to 15 min (96 k-points, spin-polarised, light settings) on 4 vCPUs, summing to 2.8 h.", "r²SCAN single point, 29 runs (spin-polarised): from 41 s (50 atoms, 48 k-points, light settings) to 12 min (25 atoms, 240 k-points) on 16 vCPUs, summing to 50 min.", "r²SCAN single point, 4 runs (50 atoms, 48 k-points, spin-polarised): from 4 s (light settings) to 10 s on one H100 GPU, summing to 25 s.", "r²SCAN relaxation, 3 runs (spin-polarised): from 8 s (50 atoms, 24 k-points, 6 steps) to 10 s (50 atoms, 48 k-points, 7 steps) on one H100 GPU, summing to 27 s.", "r²SCAN relaxation, 7 runs (spin-polarised): from 1.8 min (25 atoms, 96 k-points, 8 steps) to 23 min (25 atoms, 96 k-points, 7 steps) on 16 vCPUs, summing to 44 min.", "r²SCAN single point (25 atoms, 96 k-points, spin-polarised, light settings): 14 min on 4 vCPUs (Intel Xeon Platinum 8488C).", "r²SCAN single point, 2 runs (50 atoms, 48 k-points, spin-polarised, light settings): 3.0 to 3.8 min each on one H100 GPU.", "r²SCAN single point, with its SCF unconverged (50 atoms, 48 k-points, spin-polarised, light settings): 5.0 min on 16 vCPUs (AMD EPYC).", "r²SCAN single point with band energies, 2 runs (25 atoms, 96 k-points, spin-polarised): 10 s (bands at 105 k-points) and 11 s (bands at 187 k-points) on one H100 GPU.", "r²SCAN single point with band energies (25 atoms, 96 k-points, bands at 15 k-points, spin-polarised): 3.4 min on 16 vCPUs (AMD EPYC).", "Together these used 39 vCPU-hours and 8.0 min of an H100."]}}